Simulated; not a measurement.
{"formula": "ZrAlB4", "space_group": "P6/mmm", "property": "plasma frequency and Fermi velocity", "method": {"name": "r²SCAN", "program": "The DFT code and BoltzTraP2 26.3.1", "known_error": "In our tests on 28 metals, its plasma frequencies missed the measured ones by 13% in the median and were mostly too high, most of all in the magnets Fe and FeSn, at 1.7 and 2.6 times the measured."}, "notes": ["BoltzTraP2 interpolated the bands from 637 irreducible k-points. The sums over the Fermi surface are at 300 K, without spin–orbit coupling. The plasma frequency is Drude's, unscreened. All electrons are taken to have one mean free path λ, which isn't calculated. Correlations that make electrons heavier are left out."], "structure": {"cell": {"a": 3.053, "c": 6.971}, "sites": [["Zr", "1a", 0, 0, 0], ["Al", "1b", 0, 0, 0.5], ["B", "4h", "1/3", "2/3", 0.2692]], "relaxed_in": "r²SCAN", "starting_structure": "a calculated one from the Open Quantum Materials Database"}, "values": {"plasma_frequency_eV": 5.41, "rms_fermi_velocity_1e5_m_per_s": 7.56, "resistivity_times_mean_free_path_1e-16_ohm_m2": 13.6, "lowest_plasma_frequency_eV": 5.31, "highest_plasma_frequency_eV": 5.46, "resistivity_times_mean_free_path_along_best_axis_1e-16_ohm_m2": 12.7, "resistivity_times_mean_free_path_along_worst_axis_1e-16_ohm_m2": 15.8}, "ground_state": {"method": "r²SCAN", "program": "dft", "energy_above_hull_meV_per_atom": 82, "magnetic_order": "none"}, "notes_on_the_results": {"notes": ["The plasma frequency is 5.46 eV in the ab plane and 5.31 along c, with a root mean square of 5.41. On their own k-mesh, these sums have 0.18 states per eV and atom at the Fermi level.", "The resistivity times λ is 12.7 × 10⁻¹⁶ Ω m² in the ab plane and 15.8 along c, with a harmonic mean of 13.6."]}, "run_times": {"this_property": ["r²SCAN single point with band energies, 5 runs (6 atoms, 1,014 k-points): from 7 s (bands at 108 k-points) to 11 s (bands at 320 k-points) on 4 vCPUs (AMD EPYC), summing to 46 s.", "BoltzTraP2, band interpolation and Boltzmann transport, 3 runs (6 atoms, 3 bands): from 11 s (108 irreducible k-points) to 12 s (637 irreducible k-points) on 4 vCPUs (AMD EPYC), summing to 34 s.", "Together these used 5.3 vCPU-minutes."]}}